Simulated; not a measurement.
{"formula": "ScAsO4", "space_group": "I4_1/amd", "property": "spin–orbit splittings at the band edges", "method": {"name": "r²SCAN with spin–orbit coupling", "program": "dft", "known_error": "In our tests on 11 semiconductors with no atom heavier than tellurium, r²SCAN's split-off energies were typically 5% under the measured ones (in Carrier and Wei, arXiv:cond-mat/0403409), while its gaps are usually too narrow, and its spin splittings have had only one test against measurement (Sakano et al., arXiv:1205.3005)."}, "notes": ["The bands, and so the gap, were made self-consistent with spin–orbit coupling, with no atom moved.", "The crystal has an inversion, which with time reversal keeps every level twofold, so no band's spins are split.", "The remaining notes are on the crystal's structure and ground state.", "The gap in r²SCAN is typically 20 to 30% too narrow, by our tests."], "structure": {"origin_choice": 2, "cell": {"a": 6.726, "c": 6.119}, "sites": [["Sc", "4a", 0, 0.75, 0.125], ["As", "4b", 0, 0.25, 0.375], ["O", "16h", 0, 0.0632, 0.1917]], "relaxed_in": "r²SCAN", "starting_structure": "a calculated one from the Materials Project"}, "values": {"r²SCAN_gap_without_the_coupling_eV": 4.7, "r²SCAN_gap_with_the_coupling_eV": 4.7, "valence_top_at": "Γ", "conduction_bottom_at": "Γ", "valence_spin_splitting_meV": 0, "valence_spin_splitting_coefficient_α_eV_Å": 0, "conduction_spin_splitting_meV": 0, "conduction_spin_splitting_coefficient_α_eV_Å": 0}, "ground_state": {"method": "r²SCAN", "program": "dft", "energy_above_hull_meV_per_atom": 0, "magnetic_order": "none"}, "notes_on_the_results": {"notes": ["Without the coupling, neither edge is a threefold level that lies clear of the other bands, so no split-off energy is given."]}, "run_times": {"this_property": ["r²SCAN+SOC single point with band energies (12 atoms, 4×4×4 k-mesh, with a search for the band edges): 26 s on 16 vCPUs (AMD EPYC)."]}}